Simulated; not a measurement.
{"material": "amorphous SiO₂/largely crystalline HfO₂ with an oxide layer of 75% Ba and 25% Yb", "family": "dipole layers between amorphous silica and largely crystalline hafnia", "design": {"dopant": "Yb", "codopant": "Ba", "share": 75}, "added_cations_1e14_per_cm2": {"Ba": 5.44, "Yb": 1.81}, "method": "Learned potentials made this structure. NEP89 quenched the two films, and PET-MAD relaxed them, and then, with every mass set to 25 u, melted the middle of the stack at 5000 K, held it at 3200 K for 4.5 ps, cooled it to 1400 K in 9 ps and then to 100 K, and relaxed it. r²SCAN in VASP at 420 eV (PAW, Γ point, dipole correction) then relaxed it for up to 12 steps, towards 0.12 eV/Å. Atoms tagged 0 stayed where the potentials put them, and those tagged 2 moved as one body. A threshold shift is the vacuum step of a blank, which is the same stack with a layer of HfO₂, less this stack's. The learned potential is poor for open 4f shells, so it melted Lu in place of Yb, and only the DFT relaxation tells the two apart. There Yb is trivalent, with its 4f electrons held in the core, so their levels are left out of the gap. Our DFT code has no PAW file of Eu, Gd or Yb with 4f in the core, so VASP calculated these cells. The undoped ones are our DFT code's.", "check_against_measurements": "This method missed its check: for six elements, differences between mean shifts were 0.32 V off, where 0.25 was allowed and predicting no change gives 0.44. That supports a large change's direction, and not its size. The other quantities are unchecked. No measured shift was compared for Ba. No measured shift was compared for Yb.", "limits": "There is no silicon channel, gate metal or fixed charge, and the layer was put at the interface by hand. The potentials have no explicit long-range electrostatics. PET-MAD's energies favour large dipoles more than r²SCAN's do, so it probably exaggerates differences between layers. The slab's free faces can set its gap. The melt's height is fixed by an assumed volume for each oxide, which the added thickness mostly repeats.", "note": "This is one small glass. Its step scatters from glass to glass by 0.6 to 1.2 V, depending on the layer, so only the mean of many is a prediction. A state's shares are of its weight inside VASP's PAW spheres, and another division would give other shares.", "zero_of_the_shifts": "The blank only adds HfO₂ to HfO₂, which should shift nothing, yet its vacuum step lies 0.26 ± 0.05 V from that of the stack with no layer, for an unknown cause. So the zero of these shifts is unsure by about that much, and those from the blank were mostly more negative than the measured ones.", "threshold_shift_of_all_cells_V": {"mean": -1.179, "standard_error": 0.086, "cells": 127, "mean_from_the_stack_with_no_layer": -0.911}, "r2SCAN": {"vacuum_step_hafnia_less_silica_eV": 0.776, "slab_gap_eV": 2.926, "highest_filled_state_shares": {"Si": 0.0, "O": 0.86, "Hf": 0.03, "Ba": 0.04, "Yb": 0.07}, "lowest_empty_state_shares": {"Si": 0.29, "O": 0.61, "Hf": 0.0, "Ba": 0.04, "Yb": 0.06}, "threshold_shift_V": -2.869, "largest_force_left_eV_per_angstrom": 0.059, "dopants": {"Ba": {"effective_coordination_number": 5.34, "oxygen_bond_angstrom": 2.652, "share_of_its_oxygens_on_Si": 0.37, "share_of_its_oxygens_on_Hf": 0.7}, "Yb": {"effective_coordination_number": 4.4, "oxygen_bond_angstrom": 2.151, "share_of_its_oxygens_on_Si": 0.6, "share_of_its_oxygens_on_Hf": 0.3}}, "Si_O_Si_bridges": 43, "oxygens_on_one_Si": 10, "O_O_bonds": 0}, "structure_from_the_learned_potentials": {"cell_angstrom": [10.5, 10.5, 30.0], "elements": "Si O Si Si Si O O O O Si O O Si O O O O O Si O O Si O O Si Si O Si O Si O O O O Si O O Si O Si O O O Si Si O Si Si Si O Si O O O Si O O O O O O O O Si O O O O O Si O O O Hf Hf Hf Hf Hf Hf O Hf O Hf O O O O O Hf Hf O O O O Hf O O O Hf O O O O O Hf O O O O Hf Hf Hf Hf O O O O O O O O Hf O Hf O O O Hf O O O O Hf O O O O Hf O Hf O O Hf O O O Ba O Yb O Ba O O O Ba Ba Ba O O Yb Ba", "tags": "11110110001110111110001100100110001001000111100100111100011001000011011112122121111121212221122221111212121121221211221111211221112211222222122211111111111111111", "positions_angstrom": [[8.764, 8.609, 15.809], [7.217, 9.292, 15.925], [5.46, 7.809, 13.091], [2.65, 7.884, 9.558], [8.864, 7.868, 6.586], [9.842, 2.23, 12.194], [0.8, 4.305, 12.473], [5.533, 2.681, 6.923], [7.373, 4.471, 6.283], [2.384, 2.802, 9.139], [3.932, 8.071, 12.644], [9.597, 4.018, 10.389], [6.344, 6.114, 10.83], [10.433, 10.126, 8.814], [3.296, 9.391, 9.611], [8.978, 1.316, 10.028], [8.978, 7.675, 10.735], [3.359, 1.681, 9.874], [7.874, 8.096, 9.664], [9.747, 3.645, 5.634], [7.304, 3.575, 8.727], [9.928, 2.061, 6.014], [6.112, 6.448, 12.4], [5.505, 7.664, 14.692], [4.35, 5.27, 9.043], [6.373, 3.944, 7.434], [2.019, 7.503, 10.981], [0.784, 9.171, 7.802], [3.167, 4.187, 8.924], [2.241, 4.376, 13.306], [3.149, 3.097, 12.994], [6.188, 0.344, 5.904], [8.029, 0.079, 7.75], [1.421, 7.861, 8.487], [0.172, 3.358, 11.337], [2.064, 2.247, 7.675], [4.922, 0.519, 8.257], [6.578, 10.125, 11.367], [10.311, 8.581, 6.665], [8.949, 4.845, 6.416], [3.718, 6.763, 9.122], [2.987, 5.723, 12.769], [8.84, 7.689, 14.451], [8.542, 4.482, 9.318], [4.129, 0.276, 9.627], [1.906, 10.106, 7.119], [2.13, 1.106, 6.542], [9.038, 0.929, 11.599], [5.07, 1.144, 6.757], [5.334, 5.141, 7.774], [5.7, 8.626, 16.038], [6.373, 9.037, 12.534], [5.158, 0.251, 10.896], [6.361, 7.43, 9.918], [7.746, 10.481, 6.144], [3.649, 1.097, 5.958], [9.071, 6.394, 5.911], [5.15, 5.055, 10.442], [7.692, 5.369, 10.397], [9.815, 1.931, 7.643], [0.899, 1.515, 5.544], [5.296, 1.638, 14.285], [9.45, 4.824, 7.973], [9.256, 0.728, 8.582], [8.181, 7.773, 8.071], [7.981, 8.925, 5.704], [2.154, 0.572, 14.584], [7.425, 0.897, 11.986], [8.751, 1.072, 5.427], [2.51, 7.262, 12.526], [7.428, 9.632, 10.086], [1.237, 2.85, 10.245], [1.952, 7.086, 17.091], [7.054, 9.147, 24.144], [5.185, 7.551, 19.321], [8.804, 6.563, 23.045], [5.301, 1.311, 23.042], [3.482, 4.791, 20.495], [5.302, 6.561, 23.046], [4.966, 2.469, 16.804], [7.009, 4.955, 20.354], [1.809, 6.249, 20.864], [6.171, 1.14, 15.95], [1.892, 2.184, 16.766], [1.801, 10.442, 24.514], [8.895, 6.419, 20.929], [0.057, 5.154, 22.566], [1.778, 3.635, 20.631], [0.053, 9.15, 24.145], [1.802, 6.561, 23.05], [0.049, 10.404, 22.561], [0.313, 0.963, 18.76], [1.806, 0.682, 20.918], [3.55, 10.399, 22.558], [0.053, 3.898, 24.147], [7.054, 2.424, 22.755], [1.8, 2.748, 24.57], [5.26, 6.336, 20.953], [8.948, 7.528, 19.195], [0.404, 8.675, 19.543], [7.06, 6.689, 19.138], [8.804, 7.999, 24.572], [5.246, 3.79, 20.657], [5.302, 10.44, 24.515], [7.031, 0.127, 20.379], [0.054, 7.68, 22.755], [1.238, 7.628, 13.402], [8.784, 1.117, 20.907], [8.8, 10.44, 24.519], [3.663, 10.4, 20.425], [8.804, 1.312, 23.044], [3.553, 9.148, 24.143], [10.423, 10.44, 20.369], [1.802, 8.001, 24.573], [5.271, 1.199, 20.887], [8.485, 9.35, 19.83], [7.054, 10.398, 22.559], [3.552, 7.674, 22.757], [5.552, 9.214, 20.33], [3.253, 8.747, 19.348], [5.373, 7.632, 17.252], [5.196, 2.528, 18.935], [0.052, 2.432, 22.752], [1.796, 2.428, 18.699], [10.497, 6.23, 18.874], [7.054, 7.674, 22.756], [8.8, 5.19, 24.516], [1.824, 7.295, 19.057], [8.745, 3.926, 20.378], [8.91, 7.653, 17.13], [5.303, 2.748, 24.569], [3.549, 5.147, 22.563], [0.045, 4.788, 20.368], [3.535, 1.098, 18.88], [7.05, 5.148, 22.561], [3.552, 2.425, 22.755], [5.3, 5.189, 24.519], [3.551, 3.896, 24.146], [8.804, 2.749, 24.572], [1.8, 1.313, 23.041], [0.358, 3.825, 18.499], [5.303, 7.999, 24.57], [7.053, 3.896, 24.144], [1.802, 5.191, 24.526], [2.041, 4.372, 14.903], [3.658, 6.209, 18.996], [4.055, 5.312, 16.642], [6.625, 3.95, 18.6], [9.83, 8.143, 12.659], [7.941, 1.888, 15.782], [8.74, 2.481, 18.141], [9.724, 10.174, 12.26], [3.5, 3.702, 18.691], [4.817, 9.955, 16.108], [2.029, 9.799, 16.65], [10.319, 1.43, 14.768], [5.423, 2.791, 12.146], [6.616, 0.994, 18.594], [9.9, 9.724, 15.78], [3.254, 2.155, 15.067], [0.108, 5.715, 16.258]]}, "structure_after_r2SCAN": {"cell_angstrom": [10.5, 10.5, 30.0], "elements": "Si O Si Si Si O O O O Si O O Si O O O O O Si O O Si O O Si Si O Si O Si O O O O Si O O Si O Si O O O Si Si O Si Si Si O Si O O O Si O O O O O O O O Si O O O O O Si O O O Hf Hf Hf Hf Hf Hf O Hf O Hf O O O O O Hf Hf O O O O Hf O O O Hf O O O O O Hf O O O O Hf Hf Hf Hf O O O O O O O O Hf O Hf O O O Hf O O O O Hf O O O O Hf O Hf O O Hf O O O Ba O Yb O Ba O O O Ba Ba Ba O O Yb Ba", "tags": "11110110001110111110001100100110001001000111100100111100011001000011011112122121111121212221122221111212121121221211221111211221112211222222122211111111111111111", "positions_angstrom": [[8.804, 8.441, 15.71], [7.29, 9.166, 15.874], [5.517, 7.793, 13.064], [2.657, 7.895, 9.554], [8.864, 7.868, 6.586], [9.901, 2.217, 12.203], [0.826, 4.371, 12.409], [5.533, 2.681, 6.923], [7.373, 4.471, 6.283], [2.384, 2.802, 9.139], [4.0, 8.078, 12.582], [9.578, 3.991, 10.404], [6.364, 6.116, 10.812], [10.433, 10.126, 8.814], [3.312, 9.395, 9.595], [8.991, 1.326, 10.026], [9.037, 7.666, 10.697], [3.357, 1.673, 9.864], [7.904, 8.097, 9.67], [9.747, 3.645, 5.634], [7.304, 3.575, 8.727], [9.928, 2.061, 6.014], [6.154, 6.427, 12.381], [5.543, 7.6, 14.652], [4.35, 5.27, 9.043], [6.373, 3.944, 7.434], [2.015, 7.55, 10.981], [0.784, 9.171, 7.802], [3.167, 4.187, 8.924], [2.303, 4.388, 13.191], [3.142, 3.078, 12.829], [6.188, 0.344, 5.904], [8.029, 0.079, 7.75], [1.421, 7.861, 8.487], [0.189, 3.361, 11.336], [2.064, 2.247, 7.675], [4.922, 0.519, 8.257], [6.627, 10.128, 11.372], [10.311, 8.581, 6.665], [8.949, 4.845, 6.416], [3.718, 6.763, 9.122], [3.064, 5.717, 12.622], [8.842, 7.575, 14.312], [8.551, 4.474, 9.321], [4.144, 0.278, 9.641], [1.906, 10.106, 7.119], [2.13, 1.106, 6.542], [9.086, 0.925, 11.6], [5.07, 1.144, 6.757], [5.334, 5.141, 7.774], [5.756, 8.587, 15.974], [6.429, 9.026, 12.52], [5.208, 0.247, 10.876], [6.384, 7.444, 9.916], [7.746, 10.481, 6.144], [3.649, 1.097, 5.958], [9.071, 6.394, 5.911], [5.171, 5.059, 10.422], [7.71, 5.389, 10.366], [9.815, 1.931, 7.643], [0.899, 1.515, 5.544], [5.267, 1.66, 14.196], [9.45, 4.824, 7.973], [9.256, 0.728, 8.582], [8.181, 7.773, 8.071], [7.981, 8.925, 5.704], [2.141, 0.526, 14.443], [7.474, 0.896, 11.995], [8.751, 1.072, 5.427], [2.582, 7.267, 12.498], [7.471, 9.634, 10.083], [1.219, 2.849, 10.213], [1.897, 7.002, 17.0], [6.957, 9.04, 23.986], [5.098, 7.474, 19.232], [8.707, 6.456, 22.888], [5.205, 1.204, 22.885], [3.382, 4.698, 20.367], [5.205, 6.453, 22.889], [4.864, 2.442, 16.686], [6.903, 4.888, 20.217], [1.727, 6.143, 20.732], [6.11, 1.152, 15.884], [1.782, 2.18, 16.603], [1.704, 10.335, 24.356], [8.812, 6.344, 20.784], [-0.04, 5.047, 22.408], [1.682, 3.539, 20.478], [-0.044, 9.042, 23.987], [1.705, 6.454, 22.892], [-0.047, 10.296, 22.403], [0.244, 0.873, 18.612], [1.711, 0.586, 20.764], [3.454, 10.291, 22.401], [-0.044, 3.79, 23.989], [6.957, 2.317, 22.597], [1.704, 2.64, 24.413], [5.18, 6.237, 20.82], [8.885, 7.435, 19.067], [0.302, 8.569, 19.438], [6.973, 6.62, 19.021], [8.707, 7.891, 24.414], [5.149, 3.699, 20.531], [5.205, 10.332, 24.358], [6.94, 0.024, 20.225], [-0.043, 7.573, 22.597], [1.345, 7.602, 13.429], [8.686, 1.006, 20.747], [8.704, 10.333, 24.362], [3.568, 10.323, 20.284], [8.707, 1.205, 22.887], [3.456, 9.04, 23.986], [10.336, 10.349, 20.217], [1.706, 7.894, 24.416], [5.179, 1.11, 20.726], [8.377, 9.283, 19.588], [6.958, 10.29, 22.402], [3.455, 7.566, 22.6], [5.452, 9.142, 20.202], [3.159, 8.664, 19.231], [5.316, 7.645, 17.19], [5.089, 2.448, 18.842], [-0.045, 2.324, 22.594], [1.708, 2.345, 18.551], [10.444, 6.135, 18.771], [6.957, 7.567, 22.598], [8.703, 5.082, 24.359], [1.745, 7.207, 18.952], [8.643, 3.875, 20.228], [8.914, 7.446, 16.997], [5.206, 2.64, 24.411], [3.452, 5.039, 22.406], [-0.042, 4.702, 20.25], [3.433, 1.012, 18.727], [6.953, 5.041, 22.403], [3.455, 2.317, 22.598], [5.204, 5.082, 24.361], [3.454, 3.789, 23.989], [8.707, 2.641, 24.415], [1.703, 1.206, 22.883], [0.262, 3.731, 18.374], [5.206, 7.892, 24.412], [6.956, 3.788, 23.987], [1.706, 5.083, 24.368], [2.162, 4.38, 14.788], [3.586, 6.13, 18.887], [4.138, 5.214, 16.586], [6.496, 3.889, 18.465], [9.94, 8.113, 12.631], [7.88, 1.872, 15.681], [8.642, 2.395, 18.095], [9.768, 10.14, 12.198], [3.408, 3.615, 18.574], [4.885, 9.929, 15.937], [2.113, 9.649, 16.503], [10.29, 1.318, 14.82], [5.472, 2.786, 12.113], [6.499, 0.923, 18.434], [9.969, 9.532, 15.663], [3.202, 2.128, 14.942], [0.125, 5.484, 16.234]]}, "run_times": ["melt and quench of 2 cells with the learned potential PET-MAD, 64 runs (161 atoms): 2,278 to 5,481 s each on 4 vCPUs (AMD EPYC, Intel Xeon).", "r²SCAN relaxation in VASP, 127 runs (161 atoms): 1,347 to 9,140 s each on 16 vCPUs (AMD EPYC, Intel Xeon).", "HSE06 single point in VASP, 4 runs (161 atoms): 1,898 to 2,344 s each on 16 vCPUs (AMD EPYC)."]}